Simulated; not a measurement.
{"property": "capture of carriers at a defect's level", "host": "β-Ga₂O₃", "formula": "Ga2O3", "space_group": "C2/m", "defect": "As on a site of Ga", "symbol": "As_Ga", "level": "(+1/0)", "lies_on": "site 2 of Ga's 2 kinds (6 O at a mean 2.00 Å in the crystal)", "series": ["Capture at the levels of As_Ga in β-Ga₂O₃", "Capture at the (+1/0) level of As_Ga in β-Ga₂O₃, alone and with a neighbouring defect", "Capture at the (+1/0) level of defects on a site of Ga in β-Ga₂O₃", "Capture at the (+1/0) level of As on a cation's site, in several hosts"], "method": "Every value is calculated by DFT, and not measured, in our plane-wave PAW DFT code. Each is under its method's name: the screened hybrid HSE06; DD-r²SCAN, which is r²SCAN with a share of 1/ε∞ = 0.265 of unscreened exact exchange; the middle-range hybrid HISS; or plain r²SCAN, whose gap is too narrow. The cell has 170 sites, on r²SCAN's lattice, with one mean-value k-point and smooth cutoffs centred on 510 eV (HSE06 and HISS) and 540 eV (DD-r²SCAN and r²SCAN). Each charge's start came from a search of many sites, shapes and spins in r²SCAN and HSE06. HSE06 relaxed those starts. To find two states that a downhill path joins, one charge's structure is then given the other charge and relaxed. Each method relaxed both states at those spins, and followed each along the line through the minima, with closed shells kept unpolarised. Lower electronic states were searched for at both minima's structures, and not at the other points. The points take a looser SCF tolerance than the default, which moved a test's energy by under 0.2 meV. Where the carrier leaves its orbital on the defect, the difference of the two curves is extended as a straight line. Levels have Kumagai and Oba's correction (Phys. Rev. B 89, 195205), and count from that method's own band edges. The ions beyond the cell are added, as a second vibration that a point charge displaces, to the relaxation energies, Huang–Rhys factors, light, barriers and cross-sections. Cross-sections follow Alkauskas, Yan and Van de Walle (Phys. Rev. B 90, 075202), on each method's anharmonic curves. All take HSE06's electron–phonon coupling with the bands within 26 meV of the edge, uncorrected for the cell's charge, and a point charge's Sommerfeld factor at HSE06's harmonic mean mass. That analysis is by our own code. There is no spin–orbit coupling, dispersion term, vibrational entropy or narrowing of the gap by vibrations.", "lab_check": {"result": "This kind missed most of the marks that were set before it was compared with measurements. Only its levels passed. The figures are HSE06's, mostly for Si, Ge and GaN, and no gate oxide or silicon nitride was checked.", "levels": "Passed in HSE06 and DD-r²SCAN, and missed in the other two. 55 of 57 were found, and missed by 0.13 eV on average (10% of the gap), and by up to 0.67. DD-r²SCAN's missed by 0.13, HISS's by 0.18 and r²SCAN's by 0.28. Differences within a host missed by 0.14 eV, which is 90% of their mean size, though those over 0.2 eV had the right sign in 93% of pairs. The only three in oxides (Ga₂O₃ and ZnO) were all about 0.4 eV too shallow (34 to 71% of their depth). HSE06's gaps of GaN and AlN are 8% too narrow, and the other hybrids' 5 to 16% too wide. Oxides' gaps may be further off.", "relaxation_energies": "Missed. 20 were too large by 0.17 eV on average (53% of the measured mean), as an offset and not a factor, and the other hybrids' were larger still. In GaN about 0.07 eV of that comes from how the measured ones are defined. Changes within a host were good to 28%, and those over 0.1 eV had the right sign in 96% of pairs. Ten phonon energies were 37% too low, largely as they leave out the ions beyond the cell.", "light": "Missed. All 16 energies were too low, by 0.45 eV on average (17%; DD-r²SCAN's missed by 12% and HISS's by 11%) and by up to 1.3 in ZnO, though changes over 0.2 eV within a host all had the right sign. Ten widths in GaN were within 11% on average, but their order was unreliable.", "cross_sections": "Missed badly. 30 of 44 got a value. The 16 that release under three times their relaxation energy were off by a median factor of 10, and by up to 10⁵. The other 14 were off by a median factor of about 6,000, and by up to 10¹⁰ or more, nearly all too low, as were all 7 at attractive centres.", "barriers": "Missed. The cross-sections' own had a value for only 11, which missed by 0.02 eV on average, or as much as their size. Of the 16 classical barriers on the curves, 8 were under 0.1 eV, and the rest were 0.12 to 2.3 eV. So a high barrier or a small cross-section here doesn't show that the real capture is slow."}, "known_error": "A random sample, of 69 levels of 25 defects, was repeated in HSE06 in a cell about twice as large, at one k-point. In gaps over 2 eV the levels moved by 0.3% of the gap on average, the relaxation energies by 1.5% of their mean and the barriers by 5% of theirs. In narrower gaps those were 1.3%, 7% and 27%, the last mostly in a few cases. Cross-sections typically moved under twofold, but at worst by over 10⁵ (in Ge). By the later, fuller set of those repeats, about one in nine distances between the minima, and one in seven Huang–Rhys factors, moved by 10% or more. Searching 26 crossings in all coordinates changed their barriers by about 20% of their mean, and lowered 5 by over 0.1 eV. In a small cell, VASP's HSE06 repeated 172 sums of the two relaxation energies to 0.3% of their mean in the wider gaps, and to 0.5% in the narrower. In one more it ended in another electronic state, and was 55% higher. A barrier that rests on an extended curve is rough. Searching 47 defects again, with three times the random moves, found a state that was over 0.1 eV lower at 5 of their 154 stable charges (3%), all in oxides.", "definitions": "Q is the mass-weighted distance along the straight line from the higher charge's minimum (x = 0) to the lower's (x = 1). A charge's relaxation energy is its energy at the other's structure above its own minimum. Its phonon energy is from the cell's curvature along Q about that minimum, and its Huang–Rhys factor counts the phonons in its relaxation. A barrier on the curves is the least classical energy at which the two states meet, with the carrier at its band's edge. Tunnelling or a crossing off the line can make a real activation energy far lower, and a repulsive centre's field adds to it. Marcus's is (released − λ)²/4λ, for the mean relaxation energy λ, where the two are within twofold. A capture is inverted if it releases more than the final charge's relaxation energy. Light's energies are vertical ones, between the level and that band's edge. They're given where they lie in the gap and both charges keep the carrier on the defect, and don't show that it glows. A width is at half height, for a Gaussian. It takes one vibration along the line for all those in the cell, and so is narrower than they would give wherever soft and stiff ones both take part. A cross-section is for direct capture by many phonons alone, into one final structure, and is the coefficient over √(3kT/m), with the density-of-states mass. It leaves out capture through excited or hydrogen-like states, other vibrations, Auger capture and light, so a real one can be far larger. The carrier is taken to be in its band, though many oxides trap holes by themselves. A host's atom between the sites, with an empty site beside it, has sometimes just swung aside by about 1 Å, with its bonds whole. A small v is a vacancy.", "notes_with_values_in_HSE06_unless_they_name_another_method": ["In this host HSE06 traps a hole with no defect, about 0.24 eV from its band's edge. So a defect binds one only by as much as its level is deeper than that.", "Some of these results are doubtful; see the notes after them."], "band_gap_eV": {"HSE06": 4.21, "DD-r²SCAN": 5.54, "HISS": 5.39, "r²SCAN": 3.02}, "level_above_valence_band_eV": {"HSE06": 2.64, "DD-r²SCAN": 3.33, "HISS": 3.18, "r²SCAN": 1.83}, "distance_between_the_minima_u½Å": {"HSE06": 2.45, "DD-r²SCAN": 3.02, "HISS": 3.13, "r²SCAN": 2.2}, "longest_move_of_an_atom_Å": {"HSE06": 0.2, "DD-r²SCAN": 0.27, "HISS": 0.29, "r²SCAN": 0.18}, "part_of_each_relaxation_energy_from_ions_beyond_the_cell_eV": 0.3, "states": [{"charge": 1, "net_spin_μB": 1, "structure_in_HSE06": "One As lies on a 6-fold site of Ga, with 6 O at 1.83 to 2.22 Å.", "relaxation_energy_eV": {"HSE06": 1.25, "DD-r²SCAN": 1.38, "HISS": 1.46, "r²SCAN": 1.11}, "phonon_energy_meV": {"HSE06": 39, "DD-r²SCAN": 36, "HISS": 37, "r²SCAN": 39}, "Huang_Rhys_factor": {"HSE06": 28.0, "DD-r²SCAN": 34.0, "HISS": 35.0, "r²SCAN": 24.0}}, {"charge": 0, "net_spin_μB": 0, "structure_in_HSE06": "One As lies on a 6-fold site of Ga, with 6 O at 1.88 to 2.42 Å.", "relaxation_energy_eV": {"HSE06": 1.25, "DD-r²SCAN": 1.42, "HISS": 1.51, "r²SCAN": 1.08}, "phonon_energy_meV": {"HSE06": 36, "DD-r²SCAN": 32, "HISS": 32, "r²SCAN": 38}, "Huang_Rhys_factor": {"HSE06": 30.0, "DD-r²SCAN": 39.0, "HISS": 42.0, "r²SCAN": 24.0}}], "electron_capture": {"reaction": "As_Ga(+1) + e⁻ → As_Ga(0)", "centre": "attractive", "energy_released_eV": {"HSE06": 1.57, "DD-r²SCAN": 2.21, "HISS": 2.21, "r²SCAN": 1.19}, "barrier_rests_on_an_extended_curve_in": "HSE06 and r²SCAN", "barrier_on_the_curves_eV": {"HSE06": 0.02, "r²SCAN": 0.0}, "Marcus's_barrier_eV": {"HSE06": 0.02, "DD-r²SCAN": 0.12, "HISS": 0.09, "r²SCAN": 0.0}, "emitted_light_eV": {"HSE06": 0.31, "DD-r²SCAN": 0.79, "HISS": 0.7, "r²SCAN": 0.12}, "its_width_at_0_K_eV": {"DD-r²SCAN": 0.55}, "absorbed_light_that_frees_the_carrier_eV": {"HSE06": 2.82, "DD-r²SCAN": 3.59, "HISS": 3.67, "r²SCAN": 2.3}, "doubts_on_the_cross_section": "A value over 1.6e-13 cm² passes what s-wave scattering allows at 300 K, so it only shows that the capture is very fast.", "direct_multiphonon_cross_section_at_300_K_cm²": {"HSE06": 6.7e-13, "DD-r²SCAN": 4.1e-14, "HISS": 1.2e-13, "r²SCAN": 9.6e-13}, "its_range_among_the_hybrids_in_decades": 1.2, "in_HSE06": {"coupling_eV_per_u½Å": 0.15, "coupling_taken_at": "As_Ga(0)", "Sommerfeld_factor_at_300_K": 7.7, "coefficient_at_300_K_cm³_per_s": 1.5e-05, "cross_section_cm²": {"150 K": 1.2e-12, "450 K": 4.7e-13}, "its_activation_energy_near_300_K_eV": -0.02}}, "hole_capture": {"reaction": "As_Ga(0) + h⁺ → As_Ga(+1)", "centre": "neutral", "energy_released_eV": {"HSE06": 2.64, "DD-r²SCAN": 3.33, "HISS": 3.18, "r²SCAN": 1.83}, "Marcus's_barrier_eV": {"HSE06": 0.38, "DD-r²SCAN": 0.67, "HISS": 0.48, "r²SCAN": 0.12}, "emitted_light_eV": {"HSE06": 1.39, "DD-r²SCAN": 1.95, "HISS": 1.72, "r²SCAN": 0.72}, "its_width_at_0_K_eV": {"HSE06": 0.55, "DD-r²SCAN": 0.53, "HISS": 0.54, "r²SCAN": 0.53}, "absorbed_light_that_frees_the_carrier_eV": {"HSE06": 3.89, "DD-r²SCAN": 4.75, "HISS": 4.69, "r²SCAN": 2.91}, "doubts_on_the_cross_section": "With the coupling at As_Ga(0) instead, HSE06 gives 1.3e-20 cm².", "direct_multiphonon_cross_section_at_300_K_cm²": {"HSE06": 6.5e-22, "DD-r²SCAN": "under 1e-24", "HISS": 4.7e-24, "r²SCAN": 7.5e-19}, "in_HSE06": {"coupling_eV_per_u½Å": 0.0009, "coupling_taken_at": "As_Ga(+1)", "Sommerfeld_factor_at_300_K": 1.0, "coefficient_at_300_K_cm³_per_s": 3.9e-15, "cross_section_cm²": {"150 K": 1.5e-22, "450 K": 3.3e-21}, "its_activation_energy_near_300_K_eV": 0.09}}, "agreement_between_methods": {"the_level_lies": {"in the gap's upper half": "HSE06, DD-r²SCAN, HISS and r²SCAN"}, "the_lower_barrier_on_the_curves_is": {"the electron's": "HSE06, DD-r²SCAN, HISS and r²SCAN"}, "the_electron's_capture_is": {"inverted": "HSE06, DD-r²SCAN, HISS and r²SCAN"}, "the_hole's_capture_is": {"inverted": "HSE06, DD-r²SCAN, HISS and r²SCAN"}, "range_of_λ_among_the_hybrids_as_percent_of_its_mean": 17}, "atoms_in_HSE06": {"orbital_that_takes_the_carrier": "By Löwdin's projections at x = 0.5 and one k-point, which can make like atoms differ, it has 33% on As1 (mostly s), 10% on O4 (mostly p), 10% on O5 (mostly p), 10% on O6 (mostly p), 9% on O3 (mostly p) and 6% on O2 (mostly p), and 2% on the half of the atoms that is furthest from the defect.", "bonds_and_near_distances_that_change_most_Å_from_+1_to_0": ["O4–As1 1.967 → 2.269", "O6–As1 2.219 → 2.416", "O5–As1 2.218 → 2.414", "O4–Ga3 2.180 → 2.062", "O4–Ga2 2.171 → 2.055", "Ga1–O6 2.028 → 1.957"], "columns": "atom | place at x = 0, in Å from the defect's middle | move to x = 1, in Å | moments at x = 0 and 1, in μB | Bader charges likewise", "nearest_atoms": ["As1 | 0.00 0.00 0.00 | -0.12 0.00 -0.03 | 0.29 0.00 | 2.32 1.90", "O1 | 0.30 1.44 -1.09 | -0.03 0.04 -0.03 | 0.06 0.00 | -1.29 -1.31", "O2 | 0.30 -1.44 -1.09 | -0.03 -0.04 -0.03 | 0.07 0.00 | -1.29 -1.31", "O3 | -1.93 0.00 -0.34 | -0.11 0.00 -0.11 | 0.11 0.00 | -1.28 -1.32", "O4 | 1.85 0.00 0.67 | 0.14 0.00 0.14 | 0.11 0.00 | -1.29 -1.33", "O5 | -0.17 1.61 1.51 | 0.02 0.17 0.08 | 0.12 0.00 | -1.29 -1.33", "O6 | -0.17 -1.62 1.51 | 0.02 -0.17 0.09 | 0.12 0.00 | -1.29 -1.33", "Ga1 | -0.03 -3.10 0.13 | -0.01 0.01 0.01 | 0.00 0.00 | 2.05 2.06", "Ga2 | 1.72 1.55 2.19 | 0.00 -0.03 -0.03 | 0.00 0.00 | 2.05 2.05", "Ga3 | 1.72 -1.56 2.19 | 0.00 0.03 -0.02 | 0.00 0.00 | 2.05 2.05"]}, "curves_in_HSE06": {"columns": "x | Q in u½Å | the cell's energy in eV above its own minimum, of As_Ga(+1) | of As_Ga(0). Brackets mark a point that the curve leaves out, as one charge's electrons are changing their state there or before it, and a dash one that wasn't obtained.", "points": ["-1.54 | -3.77 | 2.930 | –", "-1.09 | -2.67 | 1.356 | (3.123)", "-0.72 | -1.75 | 0.603 | (2.335)", "-0.37 | -0.90 | 0.155 | (1.657)", "0.00 | 0.00 | 0.000 | 0.955", "0.25 | 0.61 | 0.067 | 0.548", "0.50 | 1.22 | 0.258 | 0.244", "0.75 | 1.83 | 0.559 | 0.061", "1.00 | 2.45 | 0.958 | 0.000", "1.38 | 3.38 | 1.726 | 0.134", "1.81 | 4.42 | 2.771 | 0.588", "2.26 | 5.52 | (3.975) | 1.387", "2.75 | 6.72 | – | 2.587"]}, "host_crystal": {"primitive_cell_Å": ["0.0000 3.0398 0.0000", "-1.3888 0.0000 5.6410", "6.1283 -1.5199 0.0022"], "supercell_matrix": [[-2, -2, -1], [-4, 1, 0], [1, -1, -2]], "nearest_image_Å": 12.6, "means_over_directions_in_r²SCAN": {"optical_permittivity": 3.78, "static_permittivity": 11.0, "mean_longitudinal_optical_phonon_meV": 80}, "masses_of_one_band_and_valley_in_HSE06": {"electron": {"density_of_states": 0.27, "harmonic_mean": 0.27}, "hole": {"density_of_states": 3.7, "harmonic_mean": 3.6}}}, "notes_on_the_results": {"notes_with_values_in_HSE06_unless_they_name_another_method": ["This As_Ga(+1) lies 0.02 eV above the lowest that was found at that charge, which lies on site 1 of Ga's 2 kinds (4 O at a mean 1.84 Å in the crystal). The level between the two charges' lowest states, which needs a change of site, is at 2.66 eV from the valence band's edge.", "As_Ga(+1) is never the lowest charge (a negative U), by at least 0.48 eV: +2 and 0 are equal at 3.14 eV from the valence band's edge, though their lowest states and its own aren't all on one kind of site.", "When the lowest As_Ga(+1) was given an electron, it relaxed to a state 0.21 eV above the lowest As_Ga(0), which lies on site 2 of Ga's 2 kinds (6 O at a mean 2.00 Å in the crystal)."]}, "run_times": ["HSE06 relaxation and search for lower electronic states in our DFT code, 4 runs (170 atoms): 23 to 26 s each on one H100.", "HSE06 in our DFT code: both charges' relaxations, the points of both curves, and the searches for lower electronic states (170 atoms): 199 s on one H100.", "HSE06 relaxation of the perfect supercell, and band edges in the primitive cell, in our DFT code (170 atoms): 19 s on one H200.", "HSE06 electron–phonon couplings with the band edges in our DFT code (170 atoms): 172 s on one H100.", "DD-r²SCAN in our DFT code: both charges' relaxations, the points of both curves, and the searches for lower electronic states (170 atoms): 240 s on one H100.", "DD-r²SCAN relaxation of the perfect supercell, and band edges in the primitive cell, in our DFT code (170 atoms): 17 s on one H200.", "HISS in our DFT code: both charges' relaxations, the points of both curves, and the searches for lower electronic states (170 atoms): 253 s on one H100.", "HISS relaxation of the perfect supercell, and band edges in the primitive cell, in our DFT code (170 atoms): 51 s on one H200.", "r²SCAN in our DFT code: both charges' relaxations, the points of both curves, and the searches for lower electronic states (170 atoms): 828 s on 32 vCPUs (AMD EPYC 9755).", "r²SCAN relaxation of the perfect supercell, and band edges in the primitive cell, in our DFT code (170 atoms): 20 s on 32 vCPUs (AMD EPYC)."]}